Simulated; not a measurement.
{"formula": "Sc5Ni4Ag", "space_group": "P4/mmm", "property": "optical response and colour of a metal", "method": {"name": "r²SCAN", "program": "dft", "known_error": "In our tests on 21 metals, its reflectance near 633 nm missed the measured one by 4 percentage points in the median, but by 19 to 28 in copper, TiN and AuAl₂, and in an earlier test by 38 in VN."}, "notes": ["The spectrum is that of independent particles, without local fields or spin–orbit coupling. The free electrons' damping isn't calculated, but taken as 0.1 eV. The transitions between bands are smeared by 0.1 eV, and their lifetimes, which would smooth peaks and dips, are left out.", "A reflectance is a flat surface's at normal incidence, and the colour is that of its mirror reflection in daylight. They and ε are means over polarisations. The film is free-standing and has that mean ε, and the sunlight is AM1.5G. The sphere is far smaller than the wavelength, and a value for a range is a mean over photon energy. The dip is the lowest clear local minimum from 390 to 750 nm, and its place is only rough.", "The lowest plasmon is taken as the first energy at which ε₁ rises through zero with an ε₂ under 2, or under 5 if that zero is sharp. The strongest peak of energy loss can lie far higher. Over 8 eV ε₁ often grazes zero, so the plasmon can be many eV wide, and another zero could have counted. Its energy hasn't been tested against measurement."], "structure": {"cell": {"a": 3.172, "c": 16.322}, "sites": [["Sc", "1a", 0, 0, 0], ["Sc", "2g", 0, 0, 0.1909], ["Sc", "2g", 0, 0, 0.3809], ["Ni", "2h", 0.5, 0.5, 0.0952], ["Ni", "2h", 0.5, 0.5, 0.2875], ["Ag", "1d", 0.5, 0.5, 0.5]], "relaxed_in": "r²SCAN", "starting_structure": "a calculated one from the Alexandria database"}, "values": {"unscreened_plasma_energy_of_free_electrons_eV": 5.72, "least_unscreened_plasma_energy_over_polarisations_eV": 5.46, "polarisation_of_plasmon_and_onset": "none, as they are those of the mean ε", "lowest_plasmon_eV": 12.58, "interband_onset_eV": null, "reflectance_percent": {"450 nm": 35, "550 nm": 32, "633 nm": 39, "650 nm": 41}, "permittivity_at_633_nm": {"ε1": -0.91, "ε2": 7.0}, "dip_in_reflectance": {"wavelength_nm": 540, "reflectance_percent": 32}, "interband_ε2": {"0.5 eV": 22, "0.75 eV": 17, "1 eV": 13, "1.25 eV": 9.4, "1.5 eV": 6.6, "2 eV": 6.7, "3 eV": 11, "5 eV": 8.6}, "plasmonic_quality_−ε1/ε2_at_633_nm": 0.13, "colour_CIELAB": {"L*": 65, "a*": 6, "b*": -1, "C*": 6}, "sunlight_absorbed_by_an_opaque_piece_percent": 41, "daylight_through_a_10_nm_film_percent": 49, "width_of_hyperbolic_range_eV": 0.0, "absorption_of_a_small_sphere_in_water_um2_per_um3": {"400 to 700 nm": 21, "700 to 1350 nm": 9.5}, "mean_interband_ε2_from_800_to_2500_nm": 13}, "ground_state": {"method": "r²SCAN", "program": "dft", "energy_above_hull_meV_per_atom": 2, "magnetic_order": "none"}, "notes_on_the_results": {"notes": ["The free electrons' plasma energy is 5.72 eV (5.8 across c and 5.5 along c). The mean ε₁ first rises through zero at 2.06 eV, but with an ε₂ of 7.2 that is too damped to count as a plasmon. The lowest zero that is sharp, or has little loss, is the plasmon at 12.58 eV.", "Up to 8 eV, the mean ε₂ of the transitions between bands has local peaks of 12 at 3.7 eV and 5.8 at 6.9 eV. It is already over 1 at 0.3 eV, the lowest energy that is looked at, so no onset is given. A clear window, in which it stays under 1 just above the plasmon, is looked for only where the plasmon lies under 5 eV.", "At 633 nm, depending on the polarisation, it reflects 38% across c and 42% along c, a contrast of 4 points.", "Between 0.5 and 5 eV, a small sphere of it in water absorbs with its most prominent peak at 1.78 eV, where its cross-section for each volume is 31 μm² per μm³ and ε is −3.5 + 6.2i for the polarisation that absorbs most. By 5 eV that cross-section has risen further, to 60. The sphere's plasmon needs ε₁ near −3.5 and a small ε₂.", "From 3.82 eV to 4.21 eV, ε₁ is negative for one polarisation and positive for another, and that is the widest of several such stretches. But to count as hyperbolic it has to be larger in size than ε₂ in both, and no such range is 0.05 eV wide. Within that stretch it comes nearest at 3.92 eV, where ε is 0.59 + 12i across c and −0.41 + 11i along c."]}, "run_times": {"this_property": ["r²SCAN single point with independent-particle optics (10 atoms, 392 k-points, 173 bands, k·p interpolation between the k-points): 1.7 min on 4 vCPUs (AMD EPYC)."]}}